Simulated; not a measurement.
{"formula": "Li2ScAlS4", "space_group": "Imma", "property": "effective masses", "method": {"name": "r²SCAN without spin–orbit coupling or phonons, as the bare bands' conductivity masses, averaged over each edge's carriers at 300 K", "program": "The DFT code and BoltzTraP2 26.3.1", "known_error": "In our tests against HSE06 with spin–orbit coupling, r²SCAN's mean masses were 8% off for the electrons of 12 semiconductors and 13% off for the holes of nine, which were mostly too light."}, "notes": ["A carrier's mass is the harmonic mean over directions.", "The distance to the next band is the least at one k-point, among the states within 0.1 eV of the edge.", "Coordinates of k are in the reciprocal axes of the conventional cell.", "The remaining notes are on the crystal's structure and ground state.", "The gap in r²SCAN is typically 20 to 30% too narrow, by our tests."], "structure": {"cell": {"a": 7.146, "b": 7.343, "c": 10.272}, "sites": [["Li", "4a", 0, 0, 0], ["Li", "4c", 0.25, 0.25, 0.25], ["Sc", "4b", 0, 0, 0.5], ["Al", "4d", 0.25, 0.25, 0.75], ["S", "8h", 0, 0.0223, 0.75], ["S", "8i", 0.2489, 0.25, 0.5088]], "relaxed_in": "r²SCAN", "starting_structure": "a calculated one from the Alexandria database"}, "values": {"electron_mass_mₑ": 0.81, "electron_masses_by_direction_mₑ": {"along b": 0.66, "along c": 0.85, "along a": 0.99}, "electron_density_of_states_mass_mₑ": 0.89, "effective_density_of_conduction_states_at_300_K_per_cm3": 2.1e+19, "conduction_bottom_at": "Γ", "distance_to_the_next_conduction_band_eV": 0.01, "hole_mass_mₑ": 0.93, "hole_masses_by_direction_mₑ": {"along a": 0.49, "along c": 1.2, "along b": 2.7}, "hole_density_of_states_mass_mₑ": 1.7, "effective_density_of_valence_states_at_300_K_per_cm3": 5.8e+19, "valence_top_at": "near k = (0, 0.15, 0)", "distance_to_the_next_valence_band_eV": 0.01}, "ground_state": {"method": "r²SCAN", "program": "dft", "energy_above_hull_meV_per_atom": 65, "magnetic_order": "none"}, "notes_on_the_results": {"notes": ["The valence band comes within 0.02 eV of its top at Γ too."]}, "run_times": {"this_property": ["r²SCAN single point with band energies, 2 runs (16 atoms, 45 k-points): 7 s (bands at 1 k-point) and 12 s (bands at 38 k-points) on 4 vCPUs (Intel Xeon).", "r²SCAN single point with band energies, 5 runs (16 atoms, 45 k-points): from 13 s (bands at 254 k-points) to 21 s (bands at 320 k-points) on 16 vCPUs (Intel Xeon), summing to 79 s.", "BoltzTraP2, band interpolation and Boltzmann transport (16 atoms, 7 bands, 726 irreducible k-points): 18 s on 4 vCPUs (Intel Xeon).", "Together these used 24 vCPU-minutes."]}}